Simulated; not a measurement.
{"material": "amorphous SiO₂/largely crystalline HfO₂ with an oxide layer of 50% Ba and 50% Tl", "family": "dipole layers between amorphous silica and largely crystalline hafnia", "design": {"dopant": "Tl", "codopant": "Ba", "share": 50}, "added_cations_1e14_per_cm2": {"Ba": 3.63, "Tl": 3.63}, "method": "Learned potentials made this structure. NEP89 quenched the two films, and PET-MAD relaxed them, and then, with every mass set to 25 u, melted the middle of the stack at 5000 K, held it at 3200 K for 4.5 ps, cooled it to 1400 K in 9 ps and then to 100 K, and relaxed it. r²SCAN at 500 eV (PAW, Γ point, dipole correction) then relaxed it for up to 12 steps, towards 0.12 eV/Å. Atoms tagged 0 stayed where the potentials put them, and those tagged 2 moved as one body. The undoped stacks' and crystalline oxides' values were calculated beforehand in the DFT code, with the same PAW files. A threshold shift is the vacuum step of a blank, which is the same stack with a layer of HfO₂, less this stack's.", "check_against_measurements": "This method missed its check: for six elements, differences between mean shifts were 0.32 V off, where 0.25 was allowed and predicting no change gives 0.44. That supports a large change's direction, and not its size. The other quantities are unchecked. No measured shift was compared for Ba. No measured shift was compared for Tl.", "limits": "There is no silicon channel, gate metal or fixed charge, and the layer was put at the interface by hand. The potentials have no explicit long-range electrostatics. PET-MAD's energies favour large dipoles more than r²SCAN's do, so it probably exaggerates differences between layers. The slab's free faces can set its gap. The melt's height is fixed by an assumed volume for each oxide, which the added thickness mostly repeats.", "note": "This is one small glass. Its step scatters from glass to glass by 0.6 to 1.2 V, depending on the layer, so only the mean of many is a prediction. A state's shares are as the DFT code divides it among the atoms, and another division would give other shares.", "zero_of_the_shifts": "The blank only adds HfO₂ to HfO₂, which should shift nothing, yet its vacuum step lies 0.26 ± 0.05 V from that of the stack with no layer, for an unknown cause. So the zero of these shifts is unsure by about that much, and those from the blank were mostly more negative than the measured ones.", "threshold_shift_of_all_cells_V": {"mean": -1.198, "standard_error": 0.087, "cells": 123, "mean_from_the_stack_with_no_layer": -0.944}, "r2SCAN": {"vacuum_step_hafnia_less_silica_eV": -0.922, "slab_gap_eV": 2.897, "highest_filled_state_shares": {"O": 0.72, "Si": 0.01, "Hf": 0.03, "Ba": 0.0, "Tl": 0.24}, "lowest_empty_state_shares": {"O": 0.28, "Si": 0.01, "Hf": 0.01, "Ba": 0.06, "Tl": 0.63}, "threshold_shift_V": -0.132, "largest_force_left_eV_per_angstrom": 0.108, "dopants": {"Ba": {"effective_coordination_number": 4.9, "oxygen_bond_angstrom": 2.666, "share_of_its_oxygens_on_Si": 0.35, "share_of_its_oxygens_on_Hf": 0.65}, "Tl": {"effective_coordination_number": 3.9, "oxygen_bond_angstrom": 2.67, "share_of_its_oxygens_on_Si": 0.33, "share_of_its_oxygens_on_Hf": 0.67}}, "Si_O_Si_bridges": 45, "oxygens_on_one_Si": 6, "O_O_bonds": 0}, "structure_from_the_learned_potentials": {"cell_angstrom": [10.5, 10.5, 29.0], "elements": "O Si O O O Si Si Si Si O O Si O O Si O O Si O O O Si O O O O O Si Si Si O O O O O Si O Si O Si O O O Si Si O O O Si Si O O Si O Si O O O O O O Si O O Si O O O O O O Si Hf O O Hf O Hf O Hf O O Hf O Hf O O O O O Hf Hf Hf O O Hf O O O Hf O Hf O Hf O O O O Hf Hf Hf Hf O Hf O O O Hf O O O O O Hf O Hf O O O O Hf O O O O Hf O O O O O Hf O O O Ba Ba Ba Tl Tl O O O O O Tl Ba Tl", "tags": "00010110100001111010110111100011010001011100000110011110100001100101011122221121112222111111222122112222111122111222211221212211111221112122221111111111111111", "positions_angstrom": [[9.705, 2.914, 5.209], [5.353, 4.503, 6.62], [2.316, 9.972, 5.734], [5.828, 3.836, 10.61], [0.91, 6.389, 7.55], [0.408, 8.071, 10.654], [4.813, 10.42, 11.621], [0.956, 6.766, 5.951], [0.365, 9.23, 13.501], [6.154, 0.969, 7.816], [7.594, 1.298, 5.648], [10.492, 2.656, 8.36], [0.578, 3.699, 7.264], [7.298, 8.758, 10.148], [4.643, 2.703, 10.739], [1.516, 7.106, 10.038], [1.094, 9.526, 10.287], [9.18, 1.547, 5.986], [5.022, 10.09, 10.056], [6.654, 5.392, 6.241], [0.271, 8.079, 12.305], [3.408, 9.497, 13.88], [1.204, 1.643, 8.738], [4.207, 8.214, 14.391], [8.204, 0.014, 11.971], [5.04, 1.531, 11.82], [0.894, 4.265, 11.696], [7.882, 5.614, 7.246], [3.874, 9.891, 6.271], [2.011, 6.292, 8.736], [3.907, 0.381, 14.554], [6.727, 6.247, 10.023], [5.508, 2.968, 6.103], [3.126, 5.75, 12.018], [10.183, 0.298, 5.636], [0.75, 9.684, 6.2], [4.953, 0.424, 5.568], [7.901, 7.38, 9.539], [9.308, 1.839, 7.584], [2.374, 4.69, 11.132], [9.6, 2.344, 11.995], [3.257, 3.272, 11.317], [0.666, 5.363, 5.128], [6.073, 1.426, 6.25], [3.725, 6.947, 6.433], [9.153, 5.271, 6.402], [5.13, 4.514, 8.241], [2.31, 4.87, 9.482], [9.873, 3.801, 11.233], [10.303, 4.247, 5.943], [4.221, 5.457, 5.976], [9.956, 3.457, 9.64], [0.638, 0.126, 9.171], [9.793, 0.581, 10.03], [6.334, 4.773, 9.363], [3.804, 10.355, 7.835], [8.8, 4.831, 11.718], [2.442, 7.147, 5.497], [4.506, 8.368, 6.196], [0.769, 9.697, 7.833], [0.193, 8.203, 5.734], [7.41, 9.111, 11.759], [5.934, 9.533, 12.358], [7.91, 7.113, 7.897], [4.909, 0.551, 8.785], [1.826, 9.23, 14.193], [7.689, 4.542, 8.468], [4.376, 1.979, 9.336], [3.37, 6.848, 8.029], [3.433, 9.854, 12.239], [9.482, 7.533, 10.023], [9.576, 0.783, 11.64], [0.954, 6.562, 23.434], [0.946, 2.56, 21.866], [0.954, 5.085, 22.05], [4.452, 1.308, 23.446], [6.67, 1.154, 19.629], [4.49, 1.345, 19.905], [2.704, 5.412, 23.866], [1.145, 3.181, 19.578], [8.502, 3.243, 17.898], [9.834, 9.166, 20.26], [6.202, 3.971, 22.34], [6.204, 0.16, 23.872], [0.95, 1.305, 23.446], [7.95, 10.339, 22.052], [6.391, 8.934, 20.236], [2.703, 6.92, 19.018], [7.794, 7.659, 15.961], [9.654, 6.435, 19.783], [6.274, 6.57, 16.826], [4.589, 4.684, 19.356], [7.952, 6.561, 23.437], [4.449, 7.809, 21.858], [0.952, 10.34, 22.044], [9.317, 8.621, 16.772], [2.701, 2.602, 23.82], [7.947, 2.561, 21.86], [9.354, 1.084, 19.905], [9.6, 5.118, 17.737], [6.205, 7.851, 23.814], [7.951, 1.31, 23.444], [4.453, 10.336, 22.057], [2.702, 3.97, 22.344], [4.708, 5.156, 17.44], [9.919, 8.975, 14.788], [4.473, 2.744, 18.592], [4.864, 7.911, 17.444], [6.202, 9.223, 22.342], [9.701, 9.226, 22.33], [8.012, 10.13, 19.367], [0.805, 7.62, 19.472], [5.588, 6.496, 19.724], [4.453, 6.556, 23.441], [2.696, 7.854, 23.811], [9.694, 2.606, 23.822], [7.948, 7.811, 21.851], [0.825, 0.157, 19.655], [6.1, 5.595, 15.142], [9.703, 5.416, 23.864], [4.451, 5.085, 22.051], [4.396, 10.188, 18.867], [9.702, 7.856, 23.801], [4.339, 8.217, 19.402], [4.449, 2.557, 21.861], [2.701, 9.222, 22.336], [8.608, 10.431, 17.409], [2.812, 4.159, 20.241], [0.973, 4.482, 18.129], [7.597, 5.743, 18.134], [7.647, 6.958, 19.861], [9.703, 0.162, 23.862], [6.202, 5.41, 23.865], [9.764, 3.754, 20.234], [2.374, 9.128, 20.237], [8.017, 2.723, 19.719], [2.698, 0.159, 23.865], [0.74, 9.284, 18.16], [7.952, 5.088, 22.049], [0.954, 7.81, 21.848], [6.199, 2.602, 23.815], [9.7, 3.973, 22.345], [6.301, 3.892, 20.222], [0.777, 1.68, 18.268], [8.066, 8.262, 18.474], [5.367, 6.511, 12.77], [9.062, 6.096, 13.87], [2.645, 6.603, 16.438], [2.512, 2.201, 13.629], [2.92, 0.508, 16.994], [10.499, 7.035, 17.372], [2.452, 1.38, 20.095], [0.141, 0.17, 12.75], [9.715, 4.623, 15.878], [7.789, 7.844, 12.598], [5.715, 3.316, 16.116], [9.777, 2.019, 16.171], [6.244, 9.89, 15.274]]}, "structure_after_r2SCAN": {"cell_angstrom": [10.5, 10.5, 29.0], "elements": "O Si O O O Si Si Si Si O O Si O O Si O O Si O O O Si O O O O O Si Si Si O O O O O Si O Si O Si O O O Si Si O O O Si Si O O Si O Si O O O O O O Si O O Si O O O O O O Si Hf O O Hf O Hf O Hf O O Hf O Hf O O O O O Hf Hf Hf O O Hf O O O Hf O Hf O Hf O O O O Hf Hf Hf Hf O Hf O O O Hf O O O O O Hf O Hf O O O O Hf O O O O Hf O O O O O Hf O O O Ba Ba Ba Tl Tl O O O O O Tl Ba Tl", "tags": "00010110100001111010110111100011010001011100000110011110100001100101011122221121112222111111222122112222111122111222211221212211111221112122221111111111111111", "positions_angstrom": [[9.705, 2.914, 5.209], [5.353, 4.503, 6.62], [2.316, 9.972, 5.734], [5.778, 3.839, 10.599], [0.91, 6.389, 7.55], [0.424, 8.085, 10.601], [4.868, 10.396, 11.605], [0.956, 6.766, 5.951], [0.468, 9.283, 13.392], [6.154, 0.969, 7.816], [7.594, 1.298, 5.648], [10.492, 2.656, 8.36], [0.578, 3.699, 7.264], [7.358, 8.798, 10.105], [4.586, 2.699, 10.714], [1.557, 7.133, 10.027], [1.111, 9.54, 10.258], [9.18, 1.547, 5.986], [5.12, 10.108, 10.037], [6.654, 5.392, 6.241], [0.265, 8.117, 12.239], [3.501, 9.321, 13.715], [1.204, 1.643, 8.738], [4.24, 8.006, 14.217], [8.398, -0.119, 12.037], [4.966, 1.529, 11.804], [0.809, 4.285, 11.68], [7.882, 5.614, 7.246], [3.874, 9.891, 6.271], [2.011, 6.292, 8.736], [4.049, 0.208, 14.324], [6.707, 6.263, 9.991], [5.508, 2.968, 6.103], [3.053, 5.709, 12.053], [10.183, 0.298, 5.636], [0.75, 9.684, 6.2], [4.953, 0.424, 5.568], [7.915, 7.387, 9.535], [9.308, 1.839, 7.584], [2.307, 4.675, 11.137], [9.558, 2.329, 11.98], [3.19, 3.256, 11.272], [0.666, 5.363, 5.128], [6.073, 1.426, 6.25], [3.725, 6.947, 6.433], [9.153, 5.271, 6.402], [5.13, 4.514, 8.241], [2.267, 4.868, 9.482], [9.808, 3.78, 11.204], [10.303, 4.247, 5.943], [4.221, 5.457, 5.976], [9.938, 3.442, 9.622], [0.644, 0.134, 9.156], [9.794, 0.588, 9.998], [6.333, 4.77, 9.362], [3.804, 10.355, 7.835], [8.68, 4.782, 11.604], [2.442, 7.147, 5.497], [4.506, 8.368, 6.196], [0.769, 9.697, 7.833], [0.193, 8.203, 5.734], [7.466, 9.081, 11.737], [6.047, 9.613, 12.351], [7.91, 7.113, 7.897], [4.909, 0.551, 8.785], [1.915, 9.128, 14.079], [7.689, 4.542, 8.468], [4.341, 1.971, 9.312], [3.37, 6.848, 8.029], [3.511, 9.663, 12.078], [9.514, 7.515, 9.974], [9.66, 0.774, 11.618], [1.123, 6.484, 23.051], [1.115, 2.482, 21.483], [1.123, 5.007, 21.667], [4.621, 1.23, 23.064], [6.814, 1.074, 19.292], [4.662, 1.257, 19.542], [2.873, 5.333, 23.484], [1.316, 3.081, 19.224], [8.642, 3.11, 17.499], [10.022, 9.074, 19.894], [6.37, 3.893, 21.957], [6.373, 0.081, 23.49], [1.119, 1.226, 23.063], [8.119, 10.26, 21.669], [6.482, 8.886, 19.889], [2.905, 6.817, 18.674], [7.958, 7.579, 15.711], [9.87, 6.326, 19.468], [6.471, 6.442, 16.551], [4.746, 4.602, 18.987], [8.121, 6.482, 23.054], [4.618, 7.73, 21.476], [1.121, 10.262, 21.662], [9.473, 8.54, 16.553], [2.87, 2.523, 23.438], [8.116, 2.483, 21.478], [9.502, 0.993, 19.595], [9.818, 4.955, 17.396], [6.374, 7.773, 23.431], [8.12, 1.231, 23.062], [4.622, 10.258, 21.675], [2.871, 3.891, 21.962], [4.871, 5.049, 17.069], [9.97, 9.153, 14.639], [4.639, 2.657, 18.228], [5.077, 7.842, 17.092], [6.371, 9.145, 21.959], [9.87, 9.147, 21.948], [8.148, 10.026, 19.106], [1.009, 7.514, 19.13], [5.781, 6.413, 19.292], [4.622, 6.478, 23.059], [2.865, 7.776, 23.429], [9.864, 2.527, 23.44], [8.117, 7.733, 21.469], [0.967, 0.068, 19.282], [6.382, 5.465, 14.862], [9.872, 5.338, 23.481], [4.62, 5.006, 21.668], [4.544, 10.126, 18.457], [9.872, 7.778, 23.419], [4.523, 8.153, 19.033], [4.618, 2.479, 21.478], [2.87, 9.144, 21.954], [8.745, 10.342, 17.175], [2.985, 4.06, 19.878], [1.207, 4.392, 17.788], [7.832, 5.602, 17.811], [7.87, 6.766, 19.541], [9.872, 0.083, 23.479], [6.371, 5.331, 23.482], [9.917, 3.68, 19.823], [2.549, 9.047, 19.857], [8.18, 2.624, 19.334], [2.866, 0.081, 23.482], [0.904, 9.184, 17.796], [8.121, 5.01, 21.666], [1.123, 7.732, 21.465], [6.368, 2.524, 23.433], [9.869, 3.895, 21.963], [6.485, 3.832, 19.839], [0.876, 1.597, 17.918], [8.227, 8.148, 18.23], [5.447, 6.374, 12.606], [9.174, 6.075, 13.708], [2.789, 6.463, 16.085], [2.703, 2.116, 13.622], [3.04, 0.568, 16.712], [10.658, 6.913, 17.049], [2.611, 1.293, 19.702], [0.351, 0.247, 12.646], [9.961, 4.471, 15.548], [7.764, 7.723, 12.45], [5.937, 3.206, 15.778], [9.861, 1.828, 15.769], [6.186, 9.776, 15.53]]}, "run_times": ["melt and quench of 2 cells with the learned potential PET-MAD, 64 runs (158 atoms): 1,939 to 5,186 s each on 4 vCPUs (AMD EPYC, Intel Xeon).", "r²SCAN relaxation, 123 runs (158 atoms): 122 to 1,612 s each on 16 vCPUs (AMD EPYC, Intel Xeon).", "HSE06 single point, 4 runs (158 atoms): 371 to 1,193 s each on 16 vCPUs (AMD EPYC, Intel Xeon)."]}